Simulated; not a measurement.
{"title": "Electromigration: the electrons' wind on Si as it jumps into a vacancy of CaSi", "method": "Plane-wave PAW DFT, at 570 eV with a Fermi–Dirac smearing of 0.1 eV and no spin–orbit coupling, in a cell of 128 sites at the cold lattice. r²SCAN relaxed this named jump's ends, from shaken starts, and its path, by a nudged elastic band of five images that also tried three routes to the side, and searched its start and top for lower electronic states. Other routes through the crystal weren't searched here. On a spline through that band, and with no further relaxation, 9 images (half of them by symmetry) gave self-consistent Hamiltonians on 3×3×3 k-points, which the program projected on s, p and d orbitals on 2×2×2. The highest energy is that of a parabola through the top three. The wind is from our own script, and not from that program. It sets each Hamiltonian into the infinite crystal, solves for the scattered waves at the Fermi level (broadened by 0.06 eV) to all orders, fills them as a current would with one relaxation time for all, and sums their work on the atom and its yielding neighbours. Between images it interpolates the Hamiltonians by a cubic, and takes more points of that wherever the force peaks. PBEsol, RPBE and LAK take the same path, scaled to each one's own volume of the crystal, and start from the same spin state. This is a jump in the bulk, whereas atoms in a thin line mostly move along its boundaries and faces. LAK's energies aren't given.", "our tests": "From cells of 64 sites to ones of 108 or 125, r²SCAN's K changed by 1 to 11% for the own atoms of Al, Cu and Mo, by 9 µΩ·cm (over half of a value near zero) for Rh's, and by 40% for Ni in NiAl. From about 100 sites to twice as many, it changed by 7% for that jump and by 4% for one of Al in CuAl2. Twice as many images changed it by 2% or less for Mn in Cu and Nb in Al3Nb, by 3 and 12 µΩ·cm (17% and nearly all, of values near zero) for Ir in IrAl and Rh in RhSi, and by 6 to 48% for Co in Cu, Rh, Ir, W and Co2Si, whose electronic state seems to switch on the way. A band of 11 images changed it by at most 5% in five crooked jumps, and twice the broadening raised Mo's by 11%. On unrelaxed jumps in PBEsol, a rough second route through the program's own linear response gave the force at the top within about 15% in Cu and Al and 35% in Mo. The single relaxation time is untested, and matters most where electrons and holes nearly cancel.", "lab check": "This method missed its lab check. Against 14 firmly measured effective charges times resistivities, nearly all in noble or simple metals, the main method had the wrong sign in 1 (sodium, whose cold cell distorted), and erred by a factor of 1.7 on average, with a wrong sign counted as tenfold. Against 14 less certain ones it had the wrong sign in 4, and the factor was 3.3. In transition metals its sign was wrong in 3 of 4. Most measurements include the direct force, and laboratories differ severalfold. We found none for Ru, Mo, Rh, Ir, W or a compound.", "host": {"formula": "CaSi", "structure": "CrB type", "space group": "Cmcm (63)", "a, b and c in r²SCAN, Å": [4.542, 10.705, 3.899]}, "jump": {"sites": "from the Si site to another", "length, Å": 2.44, "in units of a, b and c": [0.0, -0.14, -0.5], "its path, in r²SCAN": "With its copies this jump leads only along chains. By itself it then carries matter only that way, so K along the jump needn't be that of the drift."}, "result": {"about": "K is the current's work over the whole jump, divided by the jump's length, the charge e and the current density. It's negative where the atom is pushed along the electrons' flow, towards the anode, and K over the metal's resistivity is the wind's part of this jump's effective charge Z*. The field's direct force isn't in it. An element's measured Z* combines all the jumps that carry it through the crystal, and a solute's also has the flow of vacancies around it.", "the wind's coefficient K, in µΩ·cm, for a current along the jump": {"r²SCAN": -426, "PBEsol": -368, "RPBE": -419, "LAK": -471}, "K with the Fermi level 0.05 eV lower and higher, in r²SCAN": [-480, -381], "direction": "As calculated, with the current along the jump, the wind pushes it along the electrons' flow in each method, and their range is 24% of their mean.", "K for other currents, over the jump's length in their direction, in r²SCAN": {"along b": -379, "along c": -453}, "the size of its mean force at 10 MA/cm², in r²SCAN, eV/µm": 0.43, "the highest energy over the start, with no current, eV": {"r²SCAN": 0.67, "PBEsol": 0.53, "RPBE": 0.59}, "rates": {"about": "The common logarithm of (kT/h) exp(−E/kT), per second, for this jump once the vacancy is there, with the highest energy as E. The prefactor is assumed, so it may be a power of ten or two off. In our tests, larger cells changed such barriers by up to 7%, or by up to about 2.5 powers of ten at 105 °C.", "105 °C": {"r²SCAN": 4.0, "PBEsol": 5.8, "RPBE": 5.0}, "400 °C": {"r²SCAN": 8.1, "PBEsol": 9.2, "RPBE": 8.7}}}, "along the path, in r²SCAN": {"the atom's progress along the jump at each image, Å": [0.0, 0.25, 0.57, 0.9, 1.22, 1.54, 1.87, 2.19, 2.44], "energy at each image, eV": [0.0, 0.05, 0.23, 0.51, 0.67, 0.51, 0.23, 0.05, 0.0], "K in each stretch between images, µΩ·cm": [-369, -380, -472, -466, -467, -473, -379, -370], "its nearest atoms in r²SCAN, Å": {"at the start": ["1 Si at 2.40"], "at the top": ["4 Ca at 2.97", "2 Si at 3.00"]}, "the whole defect's resistivity, µΩ·cm per at.%": {"by our script, with Ziman's formula, along the jump": {"at the start": 70.0, "at the middle image": 62.9}, "at the start, as a mean over directions": {"by that formula": 71.5, "by the program's own solver, in r²SCAN": 57.7}}}, "series": ["The electrons' wind on the host atoms in conductors for wiring"], "structures, in r²SCAN": {"crystal": {"primitive vectors, Å": [[0.0, 0.0, -3.899], [-4.5422, 0.0, 0.0], [-2.2711, 5.3524, 0.0]], "atoms, Å": ["Ca -2.2711 3.8699 -2.9242", "Ca -4.5422 1.4825 -0.9747", "Si -2.2711 0.7349 -2.9242", "Si -4.5422 4.6175 -0.9747"], "supercell, in primitive vectors": [[4, 0, 0], [-2, -1, -2], [-2, 3, -2]]}, "the jump's two sites, Å": [[-2.2711, 0.7349, -2.9242], [-2.2711, -0.7349, -4.8737]], "the atom and its nearest at the start, from its first site": ["Si 0 -0.067 0.054", "Si 0 -1.453 2.011", "Ca 2.238 0.747 1.95", "Ca -2.238 0.747 1.95", "Ca 2.18 0.703 -1.949", "Ca -2.179 0.703 -1.949", "Ca 2.253 -2.207 0.063", "Ca -2.253 -2.207 0.063", "Ca 0 3.107 0.025", "Si 0.001 -0.018 3.938", "Si 0.001 -0.068 -3.95", "Si -4.537 0.007 0", "Si 4.538 0.007 0", "Ca 0 -4.603 1.968", "Si 2.27 3.892 1.959", "Si -2.273 3.892 1.959", "Si 2.264 3.865 -1.949", "Si -2.265 3.865 -1.949", "Ca 2.27 -2.22 3.912", "Ca -2.271 -2.219 3.911"], "the atom and its nearest at the top, from its first site": ["Si 0 -0.735 -0.975", "Ca 2.336 0.781 -2.003", "Ca 2.336 -2.251 0.053", "Ca -2.336 -2.251 0.053", "Ca -2.336 0.782 -2.003", "Si 0.001 0.026 -3.874", "Si -0.001 -1.495 1.925", "Ca 2.227 0.684 1.908", "Ca -2.226 0.683 1.908", "Ca 2.226 -2.153 -3.857", "Ca -2.227 -2.154 -3.857", "Ca 0 3.119 -0.059", "Ca 0 -4.589 -1.891", "Si -4.55 0.008 0", "Si 4.55 -1.478 -1.95", "Si 4.551 0.008 0", "Si -4.551 -1.477 -1.95", "Ca 0 -4.595 1.959", "Ca 0 3.125 -3.909", "Si -0.002 -1.445 -5.832", "Si 0.002 -0.025 3.883"]}, "run_times": ["r²SCAN relaxation of the perfect crystal (4 atoms): 26 s on 8 vCPUs (AMD EPYC).", "r²SCAN relaxations and nudged elastic band in the DFT code (127 atoms): 6,282 s on 16 vCPUs (Intel Xeon 6975P-C).", "r²SCAN single points along a jump, with their models in local orbitals, in the DFT code (127 atoms): 1,815 s on 32 vCPUs (AMD EPYC).", "PBEsol stresses of the perfect crystal, for its volume, in the DFT code (4 atoms): 43 s on 8 vCPUs (AMD EPYC).", "PBEsol single points along a jump, with their models in local orbitals, in the DFT code (127 atoms): 2,707 s on 32 vCPUs (Intel Xeon).", "RPBE stresses of the perfect crystal, for its volume, in the DFT code (4 atoms): 46 s on 8 vCPUs (AMD EPYC).", "RPBE single points along a jump, with their models in local orbitals, in the DFT code (127 atoms): 1,962 s on 32 vCPUs (Intel Xeon).", "LAK stresses of the perfect crystal, for its volume, in the DFT code (4 atoms): 44 s on 8 vCPUs (AMD EPYC).", "LAK single points along a jump, with their models in local orbitals, in the DFT code (127 atoms): 2,095 s on 32 vCPUs (Intel Xeon).", "r²SCAN residual resistivity in the DFT code (127 atoms): 737 s on 16 vCPUs (Intel Xeon)."]}